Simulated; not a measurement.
{"series": "HCOOH* + Br* → HCOO* + HBr*, on the clean faces of conductors", "what_changes": "the face", "about": "These values are gathered from the members' own records, and the series may have further members that aren't given here. A pair of members is compared in the methods that have both. The methods disagree on it if two put it in opposite orders, each by more than any stated margin, and it's otherwise too close to tell if one is within that margin. Signs are counted likewise. A percentage is null where the mean size is within the margin. Agreement between methods doesn't show that they're right.", "quantities": [{"quantity": "the reaction's energy, in eV", "methods_and_checks": ["Plane-wave PAW DFT. rev-vdW-DF2 made the structures and vibrations, from starts that learned potentials proposed, and r²SCAN+rVV10, optB88-vdW and RPBE are single points on those structures. optB88-vdW is close kin to rev-vdW-DF2, so their agreement shows little, and RPBE has no dispersion, so it binds large fragments too weakly. A star marks what is adsorbed. Each fragment is alone in its cell on a clean face, where a film that grows is crowded and rough. Energies are electronic, with no zero-point energy unless they say so. Against 9 binding energies of H, O and small molecules on Ru, Rh and Ir, derived from measurements, the mean absolute error was 0.33 eV (29% of the mean size) in rev-vdW-DF2, 0.49 (43%) in r²SCAN+rVV10, 0.33 (29%) in optB88-vdW and 0.29 (25%) in RPBE. In rev-vdW-DF2, all of them were too strong. RPBE's error is mostly that of NH₃ and two alkanes, which it binds too weakly or not at all. In rev-vdW-DF2, 7 differences between them of over 0.2 eV (0.61 on average) were 25% off, and 100% had the right sign. So rev-vdW-DF2 missed our pass mark (0.2 eV and 25%, with differences under 50% off and 85% right in sign). Trends between faces are barely tested. No measured case had a halogen, a precursor or a large ligand, or was on Mo or a compound."], "members": [{"member": "Mo(110)", "rev-vdW-DF2": 1.42, "r²SCAN+rVV10": 1.54, "optB88-vdW": 1.45, "RPBE": 1.42}, {"member": "Mo(111)", "rev-vdW-DF2": 1.43, "r²SCAN+rVV10": 1.6, "optB88-vdW": 1.41, "RPBE": 1.28}, {"member": "Mo(321)", "rev-vdW-DF2": 1.32, "r²SCAN+rVV10": 1.5, "optB88-vdW": 1.28, "RPBE": 1.29}, {"member": "W(110)", "rev-vdW-DF2": 1.41, "r²SCAN+rVV10": 1.55, "optB88-vdW": 1.38, "RPBE": 1.34}], "agreement": {"margin": 0.05, "all methods but RPBE": {"on_each_member's_sign": {"agree": 4, "disagree": 0}, "on_each_pair's_order": {"agree": 1, "disagree": 0, "too_close_to_tell": 5}}, "all methods": {"on_each_member's_sign": {"agree": 4, "disagree": 0}, "on_each_pair's_order": {"agree": 0, "disagree": 1, "too_close_to_tell": 5}}, "r²SCAN+rVV10 against rev-vdW-DF2": {"on_each_member's_sign": {"agree": 4, "disagree": 0}, "on_each_pair's_order": {"agree": 1, "disagree": 0, "too_close_to_tell": 5}, "mean_difference": 0.153, "mean_absolute_difference_as_percent_of_the_mean_size": 10.9, "mean_absolute_difference_in_changes_between_members_as_percent_of_their_mean_size": 61.8}, "optB88-vdW against rev-vdW-DF2": {"on_each_member's_sign": {"agree": 4, "disagree": 0}, "on_each_pair's_order": {"agree": 3, "disagree": 0, "too_close_to_tell": 3}, "mean_difference": -0.015, "mean_absolute_difference_as_percent_of_the_mean_size": 2.2, "mean_absolute_difference_in_changes_between_members_as_percent_of_their_mean_size": 64.7}, "RPBE against rev-vdW-DF2": {"on_each_member's_sign": {"agree": 4, "disagree": 0}, "on_each_pair's_order": {"agree": 1, "disagree": 0, "too_close_to_tell": 5}, "mean_difference": -0.0625, "mean_absolute_difference_as_percent_of_the_mean_size": 4.5, "mean_absolute_difference_in_changes_between_members_as_percent_of_their_mean_size": 144.1}}}, {"quantity": "the barrier, as the rise from the reactants to the highest of them, the top and the products, in eV", "methods_and_checks": ["Plane-wave PAW DFT. rev-vdW-DF2 made the structures and vibrations, from starts that learned potentials proposed, and r²SCAN+rVV10, optB88-vdW and RPBE are single points on those structures. optB88-vdW is close kin to rev-vdW-DF2, so their agreement shows little, and RPBE has no dispersion, so it binds large fragments too weakly. A star marks what is adsorbed. Each fragment is alone in its cell on a clean face, where a film that grows is crowded and rough. Energies are electronic, with no zero-point energy unless they say so. Against 15 barriers of small molecules on Ru, Rh, Ir and NiAl, derived from measurements (three are those of functionals that match molecular beams, one of them RPBE), the mean absolute error was 0.41 eV (46% of the mean size) in rev-vdW-DF2, 0.50 (55%) in r²SCAN+rVV10, 0.35 (39%) in optB88-vdW and 0.16 (18%) in RPBE. On average rev-vdW-DF2 put the 7 from the gas 0.56 eV (77%) too low, the 5 splittings on the surface 0.29 eV (31%) too low and the 3 recombinations 0.28 eV (22%) too high. In rev-vdW-DF2, 29 differences between them of over 0.2 eV (0.87 on average) were 58% off, and 86% had the right sign. So rev-vdW-DF2 missed our pass mark (0.2 eV and 25%, with differences under 50% off and 85% right in sign). RPBE met it. Trends between faces are barely tested. No measured case had a halogen, a precursor or a large ligand, or was on Mo or a silicide."], "members": [{"member": "Mo(110)", "rev-vdW-DF2": 1.44, "r²SCAN+rVV10": 1.56, "optB88-vdW": 1.46, "RPBE": 1.47}, {"member": "Mo(111)", "note": "On the lowest proposed path DFT couldn't converge this step's saddle, so the barrier is only an estimate, which may be too high or too low. ", "rev-vdW-DF2": 1.51, "r²SCAN+rVV10": 1.66, "optB88-vdW": 1.49, "RPBE": 1.47}, {"member": "Mo(321)", "rev-vdW-DF2": 1.47, "r²SCAN+rVV10": 1.65, "optB88-vdW": 1.4, "RPBE": 1.4}, {"member": "W(110)", "rev-vdW-DF2": 1.46, "r²SCAN+rVV10": 1.59, "optB88-vdW": 1.44, "RPBE": 1.39}], "agreement": {"margin": 0.05, "all methods but RPBE": {"on_each_member's_sign": {"agree": 4, "disagree": 0}, "on_each_pair's_order": {"agree": 0, "disagree": 1, "too_close_to_tell": 5}}, "all methods": {"on_each_member's_sign": {"agree": 4, "disagree": 0}, "on_each_pair's_order": {"agree": 0, "disagree": 1, "too_close_to_tell": 5}}, "r²SCAN+rVV10 against rev-vdW-DF2": {"on_each_member's_sign": {"agree": 4, "disagree": 0}, "on_each_pair's_order": {"agree": 1, "disagree": 0, "too_close_to_tell": 5}, "mean_difference": 0.145, "mean_absolute_difference_as_percent_of_the_mean_size": 9.9, "mean_absolute_difference_in_changes_between_members_as_percent_of_their_mean_size": null}, "optB88-vdW against rev-vdW-DF2": {"on_each_member's_sign": {"agree": 4, "disagree": 0}, "on_each_pair's_order": {"agree": 0, "disagree": 0, "too_close_to_tell": 6}, "mean_difference": -0.0225, "mean_absolute_difference_as_percent_of_the_mean_size": 2.2, "mean_absolute_difference_in_changes_between_members_as_percent_of_their_mean_size": null}, "RPBE against rev-vdW-DF2": {"on_each_member's_sign": {"agree": 4, "disagree": 0}, "on_each_pair's_order": {"agree": 0, "disagree": 0, "too_close_to_tell": 6}, "mean_difference": -0.0375, "mean_absolute_difference_as_percent_of_the_mean_size": 3.6, "mean_absolute_difference_in_changes_between_members_as_percent_of_their_mean_size": null}}}]}